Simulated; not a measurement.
{"formula": "Sc2Ru3Si5", "space_group": "Ibam", "property": "electric field gradients and quadrupole couplings", "method": {"name": "r²SCAN", "program": "dft", "known_error": "In our tests on 74 crystals, 83 quadrupole couplings of various elements lay typically 10% from the measured ones, and within 25% four times in five, though small ones can be far off."}, "notes": ["The gradients are for atoms at rest. Vzz is the tensor's principal value of largest size. A coupling is the size of eQVzz/h, for the isotope's tabulated quadrupole moment Q (Stone, IAEA, INDC(NDS)-0833, 2021). A site's number counts its element's sites in the structure's order."], "caution": "Some of these results are doubtful; see the notes after them.", "values": {"sites": {"Sc": {"Vzz_1e21_V_per_m2": 2.41, "asymmetry": 0.01, "Vzz_axis": "along b", "isotope": "45Sc", "quadrupole_coupling_size_MHz": 12.8, "highest_NQR_line_MHz": 2.74}, "Ru1": {"Vzz_1e21_V_per_m2": -9.56, "asymmetry": 0.58, "isotope": "101Ru", "quadrupole_coupling_size_MHz": 106, "highest_NQR_line_MHz": 30.2}, "Ru2": {"Vzz_1e21_V_per_m2": 4.19, "asymmetry": 0.72, "isotope": "101Ru", "quadrupole_coupling_size_MHz": 46.6, "highest_NQR_line_MHz": 12.9}, "Si1": {"Vzz_1e21_V_per_m2": -6.46, "asymmetry": 0.07}, "Si2": {"Vzz_1e21_V_per_m2": -3.97, "asymmetry": 0.92}, "Si3": {"Vzz_1e21_V_per_m2": -5.5, "asymmetry": 0.47}}}, "structure": {"cell": {"a": 9.366, "b": 12.045, "c": 5.424}, "sites": [["Sc", "8j", 0.2321, 0.3617, 0], ["Ru", "4a", 0, 0, 0.25], ["Ru", "8j", 0.0907, 0.6477, 0], ["Si", "4b", 0.5, 0, 0.25], ["Si", "8g", 0, 0.2053, 0.25], ["Si", "8j", 0.1733, 0.0935, 0]], "relaxed_in": "r²SCAN", "starting_structure": "a guess, made by putting other elements into a known structure and scaling its cell"}, "ground_state": {"method": "r²SCAN", "program": "dft", "energy_above_hull_meV_per_atom": 32, "magnetic_order": "none"}, "notes_on_the_results": {"notes": ["Among the atoms of Sc, Vzz lies along 2 different directions.", "At Ru1, Ru2, Si1, Si2 and Si3, a coarser mesh of k-points may change the gradient by up to a quarter, or by 0.04 × 10²¹ V/m² where it is small.", "Where the asymmetry is near 1, Vzz's sign and axis say little."]}, "run_times": {"this_property": ["r²SCAN single point with electric field gradients, 2 runs (20 atoms): 13 s (288 k-points) and 16 s (720 k-points) on 16 vCPUs (AMD EPYC)."]}}